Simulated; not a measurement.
{"formula": "FeTiF6", "space_group": "C2", "property": "effective masses", "method": {"name": "r²SCAN+U without spin–orbit coupling or phonons, as the bare bands' conductivity masses, averaged over each edge's carriers at 300 K", "program": "The DFT code and BoltzTraP2 26.3.1", "known_error": "We have no test on magnets or on bands as narrow as its electrons' and holes', whose masses depend strongly on the functional and the U, and whose real carriers often hop as small polarons."}, "notes": ["A carrier's mass is the harmonic mean over directions.", "The distance to the next band is the least at one k-point, among the states within 0.1 eV of the edge.", "The masses are averaged over magnetic domains.", "The moments are held in their order, which a real crystal may have lost at 300 K. Another order, even of nearly the same energy, can halve or double a heavy mass.", "Values are capped at 50 mₑ. A heavier mass is only rough, and the interpolation's noise can make it far too light.", "These masses can depend strongly on the U, and with the same U two codes differed by a quarter in one of our tests. Real carriers in such a crystal may hop as small polarons, which are left out.", "The remaining notes are on the crystal's structure and ground state.", "In our tests on five chlorides and bromides, the gap in r²SCAN with a U was up to 1.5 eV too narrow. We have tested no fluoride, whose gap may be several eV too narrow.", "r²SCAN+U can choose the wrong magnetic order, or give one to a crystal that really has none.", "With a U, an order of the d orbitals can distort a crystal far more than it really does."], "caution": "Some of these results are doubtful; see the notes after them.", "structure": {"cell": {"a": 4.969, "b": 8.768, "c": 9.358, "beta": 90.26}, "sites": [["Fe", "2a", 0, 0, 0], ["Fe", "2b", 0, 0.3401, 0.5], ["Ti", "4c", 0.008, 0.6717, 0.2507], ["F", "4c", 0.1211, 0.5123, 0.6328], ["F", "4c", 0.1411, 0.8278, 0.135], ["F", "4c", 0.1641, 0.8128, 0.6327], ["F", "4c", 0.1836, 0.1828, 0.6314], ["F", "4c", 0.1865, 0.5256, 0.1341], ["F", "4c", 0.2062, 0.1552, 0.1328]], "relaxed_in": "r²SCAN+U (U = 2.5 eV on Fe and 1.4 eV on Ti)", "starting_structure": "a calculated one from the Alexandria database"}, "values": {"electron_mass_mₑ": "over 50", "electron_masses_by_direction_mₑ": {"at 7° from c": "over 50", "along b": "over 50", "at 7° from the normal to the bc plane": "over 50"}, "electron_density_of_states_mass_mₑ": 37, "effective_density_of_conduction_states_at_300_K_per_cm3": 5.6e+21, "distance_to_the_next_conduction_band_of_its_spin_eV": 0.0, "hole_mass_mₑ": "over 50", "hole_masses_by_direction_mₑ": {"along c": "over 50", "along b": "over 50", "along a": "over 50"}, "hole_density_of_states_mass_mₑ": 30, "effective_density_of_valence_states_at_300_K_per_cm3": 4.2e+21, "distance_to_the_next_valence_band_of_its_spin_eV": 0.02}, "ground_state": {"method": "r²SCAN+U", "program": "dft", "energy_above_hull_meV_per_atom": 9, "magnetic_order": "antiferromagnetic"}, "notes_on_the_results": {"notes": ["Electrons: 59 mₑ at 7° from c, 80 along b and 100 at 7° from the normal to the bc plane, with a harmonic mean of 76. Their density-of-states mass, with all bands and valleys, is 36.6 mₑ. At the edge's own wavevector, the next band of its spin lies 0.04 eV higher. Among the states within 0.1 eV of the edge, that vertical distance falls to zero.", "Holes: 95 mₑ along c, 1300 along b and 3000 along a, with a harmonic mean of 260. Their density-of-states mass, with all bands and valleys, is 30.2 mₑ. At the edge's own wavevector, the next band of its spin lies 0.07 eV lower. Among the states within 0.1 eV of the edge, that vertical distance falls to about 0.02 eV.", "The magnetic cell is twice as large as the crystal's primitive cell. That folds the bands, so the next band can be the same one, brought from another wavevector.", "A check of the slopes at some points suggests that the interpolation makes the electrons about 11% too heavy.", "The remaining notes are on the crystal's structure and ground state.", "The crystal's relaxation began in space group P-31c with 16 atoms in the primitive cell, and didn't keep that symmetry.", "The crystal lies 9 meV per atom above another structure of this formula, one from our own calculations in space group P-1."]}, "run_times": {"this_property": ["r²SCAN+U single point with band energies, 5 runs (32 atoms, 120 k-points, spin-polarised): from 97 s (bands at 1 k-point) to 5.7 min (bands at 320 k-points) on 16 vCPUs (AMD EPYC), summing to 17 min.", "BoltzTraP2, band interpolation and Boltzmann transport (32 atoms, 28 bands, 75 irreducible k-points): 6 s on 4 vCPUs (AMD EPYC).", "Together these used 4.6 vCPU-hours."]}}